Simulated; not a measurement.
{"formula": "CuSCN", "space_group": "R3m", "property": "core-level shift in X-ray photoemission", "of": {"line": "C 1s", "reference": "graphite, in space group 194"}, "method": {"name": "r²SCAN without spin–orbit coupling, with a core electron taken out of one atom in a supercell of 64 atoms, and the valence electrons relaxed (ΔSCF). Our own script subtracts the reference crystal's result", "program": "VASP 6.6.1, with our DFT code and pydefect 0.10.1 for a charged supercell's images", "known_error": "In our tests on 31 lines of mostly covalent crystals with a gap and no oxygen or halogen, it missed the measured shifts by 0.3 eV on average, usually too high, and by about 0.9 in diamond, AlN and ZnS, while in ionic oxides most shifts were about 1 eV too high."}, "notes": ["The hole leaves the supercell charged. The screening part includes a correction of +0.45 eV for its periodic images, with the electrons' permittivity of 3.8 to 6.2 that our DFT code gives in r²SCAN.", "Counted from the valence band's top, as the known error's measurements of such crystals are too, a shift tells as much of that top as of the atom's charge. Counted from the Fermi level, as most spectra are, the line would lie higher by up to that top's real distance from the conduction band. The top is r²SCAN's, whose error differs between kinds of state, so a small shift between two crystals with unlike tops may be the functional's.", "A positive shift is a higher binding energy than the reference's. The initial-state part is from the level's depth in the ground state, and the screening part is positive where the hole is screened less well than in the reference. Satellites, vibrations and surfaces are left out.", "The level's depth is from the crystal's own cell, and the screening part from two runs of the supercell with the same settings, with the hole and without. There the hole's atom is a species of its own, and the others may have softer PAW files.", "The reference was calculated at its measured structure.", "The remaining notes are on the crystal's structure and ground state.", "r²SCAN puts Cu's and Ag's filled d levels too high, so such a compound's gap is typically 0.6 to 1.1 eV too narrow, and can close."], "structure": {"cell": {"a": 3.788, "c": 16.377}, "sites": [["Cu", "3a", 0, 0, 0], ["C", "3a", 0, 0, 0.1862], ["N", "3a", 0, 0, 0.115], ["S", "3a", 0, 0, 0.2876]], "relaxed_in": "r²SCAN", "starting_structure": "a calculated one from the Materials Project"}, "values": {"binding_energy_from_the_valence_band_top_eV": 285.78, "binding_energy_shift_eV": 1.38, "initial_state_part_eV": 0.98, "screening_part_eV": 0.39, "counted_from": "the valence band's top", "reference_counted_from": "the Fermi level"}, "ground_state": {"method": "r²SCAN", "program": "our DFT code", "energy_above_hull_meV_per_atom": 286, "magnetic_order": "none"}, "run_times": {"this_property": ["Our DFT code, r²SCAN DFPT permittivity and Born charges with their ground state (4 atoms, 320 k-points, 320-point k-mesh for the density and further k-points of its own for the field's response): 24 s on 4 vCPUs (AMD EPYC).", "pydefect, image-charge correction: 3 s on 4 vCPUs (AMD EPYC).", "Its runs, timed or not, include those on its reference."]}}